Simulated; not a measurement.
{"material": "Y₂In on c-BN(110)", "family": "contacts to nitride semiconductors", "design": {"semiconductor": "c-BN", "face": "(110)", "contact": "Y2In"}, "name": "Y₂In on c-BN(110)", "semiconductor": "c-BN", "semiconductor_face": "(110)", "contact": "Y2In", "contact_structure": "relaxed from COD 1539401", "contact_space_group": "P6_3/mmc", "spin": "none, so any magnetic order is left out", "terminating_element": null, "segregated_element": null, "method": "Periodic cells of alternating semiconductor and contact, each with two interfaces and its own orientation of the contact, which takes the strain. The learned potential PET-MAD chose each cell's endings and arrangement. Our DFT code then relaxed all but the semiconductor's middle in r²SCAN (PAW, 480 eV). A barrier joins r²SCAN's Fermi level to the bulk's HSE06 band edges through the electrostatic potential in that middle, with spin–orbit coupling in the valence edge. It and the interface energy are means of the cell's two interfaces. The interface energy is against the bulk semiconductor and the strained contact, whose strain energy is the learned potential's, at the chemical potentials given, which are in the middle of any range that is left free, and against the pure element for any added atoms. That with no reservoir has each cell at the potentials that favour it least, of those that the two crystals allow. A relaxation has settled once its forces are under 0.12 eV/Å and the next step promises under 0.03 eV, or once they are under 0.35 eV/Å and two steps have gained under 0.03 eV.", "check_against_measurements": {"summary": "This method failed its comparison with measurements on such contacts. Against published electron barriers of 13 contacts on GaN and AlN, it was 1.16 eV off (root mean square), though studies of n-type and p-type layers differ by more than that among themselves. Within one study, the difference between two contacts was 1.00 eV off, which is worse than the 0.42 eV of predicting none. AlGaN₂, BN, most compounds and interface energies are unchecked. That comparison came before the search was made to favour stoichiometric faces, and a rerun of most of its cases was still worse than predicting none. The calculated gaps of GaN and AlN are 3.15 and 5.61 eV, against a measured 3.43 (Liu et al., MRS Proceedings) and 6.02 (Physical Review B 82, 075208, 2010). So these values are this method's, and aren't known to be a real contact's.", "properties": {}}, "notes": ["with one cell, the barrier is that of the arrangement found, and another search could give a different one", "every interface is clean and at 0 K; the search lets the outer 3 to 4 Å of each crystal mix, which for a reactive metal can take up most or all of the contact, as that may be only 11 Å thick", "the search is short and can miss the lowest arrangement, and the barriers have no image lowering or band bending", "the k-mesh is shifted to leave out the zone's centre, so states at a band's very edge aren't sampled; a negative barrier means that the Fermi level lies in the band, and its size is rough", "VASP supplied the band edges' small steps from the k-mesh to the true extrema, and the spin–orbit shift", "in choosing the cells, any more or less N than a stoichiometric face has was priced at whichever end of the semiconductor's range of chemical potentials favours it least"], "electron_barrier_eV": 3.11, "hole_barrier_eV": 2.67, "hse06_band_gap_eV": 5.78, "interface_energy_J_per_m2": 1.88, "interface_energy_with_no_reservoir_J_per_m2": 2.61, "values_are": "means over the cells", "cells_without_a_result": 0, "barrier_standard_error_eV": 0.27, "barrier_standard_error_is": "from the 0.27 eV by which such a contact's cells usually scatter", "chemical_potentials_against_the_elements_eV": {"B": -1.32, "N": -1.32, "Y": -0.38, "In": -0.76}, "cells": [{"contact_face": "(10-10)", "contact_strains_percent": [6.6, -5.2], "area_angstrom2": 36.9, "formula": "B56In6N58Y14", "electron_barrier_eV": 3.11, "hole_barrier_eV": 2.67, "interface_energy_J_per_m2": 1.88, "rough_electron_barriers_at_the_semiconductors_upper_and_lower_faces_from_the_field_in_its_middle_eV": [3.18, 3.04], "k_mesh": [6, 4, 1], "largest_force_eV_per_angstrom": 0.182, "relaxation_settled": true, "thickest_mixed_layer_angstrom": 0.0, "contact_atoms": 20, "contact_atoms_over_3.6_angstrom_from_the_semiconductors": 14, "structure_from_the_learned_potential": {"lattice_angstrom": [[5.11, 0.0, 0.0], [0.0, 7.227, 0.0], [-0.573, 1.848, 34.953]], "species": ["In", "Y", "Y", "In", "Y", "Y", "N", "B", "N", "N", "N", "N", "B", "B", "B", "N", "N", "N", "B", "B", "B", "B", "N", "B", "N", "N", "N", "N", "B", "B", "B", "N", "N", "B", "B", "N", "N", "B", "B", "N", "N", "N", "N", "B", "B", "B", "B", "N", "N", "N", "N", "B", "B", "B", "B", "N", "N", "N", "N", "B", "B", "B", "B", "N", "N", "N", "N", "B", "B", "B", "B", "N", "N", "N", "N", "B", "B", "B", "B", "N", "N", "N", "N", "B", "B", "B", "B", "B", "N", "B", "B", "N", "B", "N", "N", "B", "B", "B", "N", "N", "N", "N", "B", "N", "B", "B", "B", "N", "B", "N", "N", "B", "B", "B", "N", "N", "N", "N", "B", "N", "Y", "Y", "In", "Y", "Y", "In", "Y", "Y", "In", "Y", "Y", "In", "Y", "Y"], "cartesian_positions_angstrom": [[4.715, 6.78, -13.666], [4.747, 3.056, -13.411], [2.198, 6.922, -11.956], [2.187, 3.164, -11.758], [4.669, 1.377, -10.32], [4.651, 5.117, -10.324], [2.956, 6.724, -9.954], [2.639, 0.061, -8.55], [1.279, 0.877, -8.374], [1.227, 4.41, -8.346], [3.825, 4.381, -8.315], [3.895, 0.923, -8.237], [2.517, 3.749, -8.079], [0.051, 0.173, -8.049], [5.101, 3.71, -8.01], [2.564, 6.277, -7.107], [0.007, 6.275, -7.058], [2.548, 2.674, -7.046], [1.289, 1.768, -7.05], [1.292, 5.42, -7.035], [3.824, 5.419, -7.01], [3.839, 1.787, -6.991], [0.013, 2.662, -6.988], [2.561, 7.196, -5.767], [1.283, 0.878, -5.762], [1.282, 4.515, -5.748], [3.831, 0.882, -5.735], [3.836, 4.509, -5.745], [5.111, -0.008, -5.703], [2.554, 3.613, -5.708], [0.009, 3.609, -5.689], [2.552, 6.313, -4.484], [2.559, 2.703, -4.472], [1.284, 1.798, -4.455], [3.836, 1.796, -4.454], [5.114, 6.317, -4.468], [5.115, 2.702, -4.458], [1.281, 5.418, -4.449], [3.833, 5.421, -4.453], [3.832, 4.517, -3.194], [3.832, 0.903, -3.194], [1.278, 4.517, -3.194], [1.278, 0.903, -3.194], [0.0, 0.0, -3.194], [0.0, 3.613, -3.194], [2.555, 0.0, -3.194], [2.555, 3.613, -3.194], [0.0, 6.323, -1.916], [0.0, 2.71, -1.916], [2.555, 6.323, -1.916], [2.555, 2.71, -1.916], [1.278, 1.807, -1.916], [1.278, 5.42, -1.916], [3.832, 1.807, -1.916], [3.832, 5.42, -1.916], [1.278, 0.903, -0.639], [1.278, 4.517, -0.639], [3.832, 0.903, -0.639], [3.832, 4.517, -0.639], [2.555, 3.613, -0.639], [2.555, 7.227, -0.639], [5.11, 3.613, -0.639], [5.11, 7.227, -0.639], [2.555, 2.71, 0.639], [2.555, 6.323, 0.639], [0.0, 2.71, 0.639], [0.0, 6.323, 0.639], [3.832, 5.42, 0.639], [3.832, 1.807, 0.639], [1.278, 5.42, 0.639], [1.278, 1.807, 0.639], [3.832, 4.517, 1.916], [3.832, 0.903, 1.916], [1.278, 4.517, 1.916], [1.278, 0.903, 1.916], [0.0, 0.0, 1.916], [0.0, 3.613, 1.916], [2.555, 0.0, 1.916], [2.555, 3.613, 1.916], [0.0, 6.323, 3.194], [0.0, 2.71, 3.194], [2.555, 6.323, 3.194], [2.555, 2.71, 3.194], [1.278, 1.807, 3.194], [1.278, 5.42, 3.194], [3.832, 1.807, 3.194], [3.832, 5.42, 3.194], [5.111, 3.615, 4.448], [1.275, 4.512, 4.465], [2.556, 3.615, 4.453], [2.557, -0.013, 4.456], [1.276, 0.898, 4.454], [5.106, -0.011, 4.459], [3.83, 0.898, 4.471], [3.834, 4.509, 4.482], [1.273, 1.806, 5.686], [3.834, 1.812, 5.705], [1.279, 5.416, 5.705], [2.551, 2.705, 5.744], [2.559, 6.306, 5.74], [5.109, 2.711, 5.744], [5.098, 6.296, 5.765], [3.825, 5.393, 5.77], [1.271, 0.848, 6.984], [2.555, -0.024, 6.999], [2.568, 3.62, 7.004], [5.095, 3.626, 7.031], [3.842, 0.867, 7.046], [5.101, 7.183, 7.052], [1.275, 4.476, 7.064], [3.82, 4.482, 7.103], [1.286, 1.892, 8.0], [1.238, 5.596, 8.069], [3.864, 1.948, 8.073], [2.496, 6.354, 8.257], [2.553, 2.579, 8.29], [0.053, 2.599, 8.338], [0.006, 6.295, 8.377], [3.754, 5.496, 8.56], [3.466, 4.913, 9.951], [1.655, 3.321, 10.248], [1.725, 6.788, 10.379], [4.177, 1.385, 11.76], [4.147, 4.857, 11.974], [1.615, 1.654, 13.41], [1.631, 5.124, 13.672], [4.168, 6.961, 14.921], [4.167, 3.325, 15.328], [1.614, 1.502, 16.546], [1.613, 5.295, 16.743], [4.171, 1.207, 18.219], [4.171, 4.998, 18.418], [1.609, 6.771, 20.015], [1.614, 3.182, 19.682]]}, "structure_relaxed_in_r2scan": {"lattice_angstrom": [[5.11, 0.0, 0.0], [0.0, 7.227, 0.0], [-0.73, 1.74, 35.13]], "species": ["In", "Y", "Y", "In", "Y", "Y", "N", "B", "N", "N", "N", "N", "B", "B", "B", "N", "N", "N", "B", "B", "B", "B", "N", "B", "N", "N", "N", "N", "B", "B", "B", "N", "N", "B", "B", "N", "N", "B", "B", "N", "N", "N", "N", "B", "B", "B", "B", "N", "N", "N", "N", "B", "B", "B", "B", "N", "N", "N", "N", "B", "B", "B", "B", "N", "N", "N", "N", "B", "B", "B", "B", "N", "N", "N", "N", "B", "B", "B", "B", "N", "N", "N", "N", "B", "B", "B", "B", "B", "N", "B", "B", "N", "B", "N", "N", "B", "B", "B", "N", "N", "N", "N", "B", "N", "B", "B", "B", "N", "B", "N", "N", "B", "B", "B", "N", "N", "N", "N", "B", "N", "Y", "Y", "In", "Y", "Y", "In", "Y", "Y", "In", "Y", "Y", "In", "Y", "Y"], "cartesian_positions_angstrom": [[4.802, 6.979, -13.757], [4.8, 3.249, -13.421], [2.265, 7.062, -12.073], [2.239, 3.343, -11.863], [4.803, 1.439, -10.274], [4.685, 5.358, -10.222], [2.826, 6.882, -10.049], [2.603, 0.285, -8.709], [1.273, 0.967, -8.365], [1.232, 4.422, -8.342], [3.83, 4.394, -8.314], [3.867, 0.991, -8.282], [2.521, 3.761, -8.071], [0.033, 0.092, -8.274], [5.108, 3.744, -7.977], [2.557, 6.287, -7.052], [0.002, 6.322, -7.06], [2.546, 2.708, -7.027], [1.288, 1.785, -7.073], [1.294, 5.472, -7.046], [3.811, 5.473, -7.023], [3.831, 1.805, -7.034], [0.004, 2.689, -6.981], [2.556, 7.211, -5.791], [1.281, 0.893, -5.767], [1.274, 4.527, -5.74], [3.829, 0.9, -5.752], [3.836, 4.52, -5.739], [5.11, 0.009, -5.756], [2.549, 3.63, -5.716], [0.006, 3.627, -5.696], [2.555, 6.326, -4.472], [2.556, 2.705, -4.471], [1.28, 1.795, -4.48], [3.831, 1.795, -4.474], [5.109, 6.327, -4.474], [5.111, 2.704, -4.463], [1.281, 5.43, -4.467], [3.829, 5.428, -4.466], [3.832, 4.517, -3.194], [3.832, 0.903, -3.194], [1.278, 4.517, -3.194], [1.278, 0.903, -3.194], [0.0, 0.0, -3.194], [0.0, 3.613, -3.194], [2.555, 0.0, -3.194], [2.555, 3.613, -3.194], [0.0, 6.323, -1.916], [0.0, 2.71, -1.916], [2.555, 6.323, -1.916], [2.555, 2.71, -1.916], [1.278, 1.807, -1.916], [1.278, 5.42, -1.916], [3.832, 1.807, -1.916], [3.832, 5.42, -1.916], [1.278, 0.903, -0.639], [1.278, 4.517, -0.639], [3.832, 0.903, -0.639], [3.832, 4.517, -0.639], [2.555, 3.613, -0.639], [2.555, 7.227, -0.639], [5.11, 3.613, -0.639], [5.11, 7.227, -0.639], [2.555, 2.71, 0.639], [2.555, 6.323, 0.639], [0.0, 2.71, 0.639], [0.0, 6.323, 0.639], [3.832, 5.42, 0.639], [3.832, 1.807, 0.639], [1.278, 5.42, 0.639], [1.278, 1.807, 0.639], [3.832, 4.517, 1.916], [3.832, 0.903, 1.916], [1.278, 4.517, 1.916], [1.278, 0.903, 1.916], [0.0, 0.0, 1.916], [0.0, 3.613, 1.916], [2.555, 0.0, 1.916], [2.555, 3.613, 1.916], [0.0, 6.323, 3.194], [0.0, 2.71, 3.194], [2.555, 6.323, 3.194], [2.555, 2.71, 3.194], [1.278, 1.807, 3.194], [1.278, 5.42, 3.194], [3.832, 1.807, 3.194], [3.832, 5.42, 3.194], [5.106, 3.621, 4.469], [1.278, 4.518, 4.473], [2.56, 3.621, 4.468], [2.558, -0.014, 4.477], [1.276, 0.893, 4.459], [5.106, -0.015, 4.483], [3.832, 0.897, 4.469], [3.834, 4.519, 4.466], [1.274, 1.814, 5.691], [3.837, 1.822, 5.713], [1.28, 5.427, 5.76], [2.548, 2.71, 5.738], [2.56, 6.319, 5.759], [5.118, 2.713, 5.739], [5.107, 6.31, 5.77], [3.832, 5.4, 5.792], [1.274, 0.88, 6.977], [2.558, -0.001, 7.042], [2.58, 3.672, 7.018], [5.092, 3.67, 7.036], [3.841, 0.905, 7.027], [5.099, 7.208, 7.075], [1.275, 4.522, 7.064], [3.832, 4.474, 7.038], [1.283, 1.931, 7.967], [1.248, 5.518, 8.296], [3.864, 1.957, 8.07], [2.517, 6.43, 8.308], [2.557, 2.589, 8.306], [0.047, 2.611, 8.341], [0.005, 6.406, 8.378], [3.787, 5.769, 8.768], [3.593, 5.119, 10.087], [1.578, 3.528, 10.148], [1.551, 6.792, 10.344], [4.077, 1.565, 11.87], [4.04, 4.906, 12.126], [1.516, 1.807, 13.42], [1.501, 5.256, 13.776], [4.061, 7.112, 14.991], [4.065, 3.411, 15.471], [1.521, 1.611, 16.602], [1.509, 5.413, 16.818], [4.077, 1.29, 18.326], [4.065, 5.084, 18.54], [1.527, 6.825, 20.117], [1.522, 3.294, 19.726]]}}], "notes_on_the_results": {"notes": ["the search could add or remove atoms at the chemical potentials given, as if from a reservoir, and the interface energy includes what that gained; had the two crystals been their only source, with pure elements left over, the same cells would give 2.61 J/m², or less if those elements reacted in turn"]}, "run_times": ["structure search with the learned potential PET-MAD (134 atoms): 498 s on 16 vCPUs (Intel Xeon).", "r²SCAN relaxation in our DFT code (134 atoms): 349 s on 16 vCPUs (Intel Xeon).", "r²SCAN single point in our DFT code (134 atoms): 391 s on 16 vCPUs (Intel Xeon)."]}